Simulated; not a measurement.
{"material": "amorphous Y₀.₇P₀.₃O₁.₈ on GaN", "family": "amorphous insulators on GaN and silicon carbide", "design": {"channel": "GaN", "host": "Y", "guest": "P", "share": 0.3, "nitrogen": 0}, "what": "one cell of amorphous Y₀.₇P₀.₃O₁.₈", "formula": "Y25O65P11", "method": "Quenched from the melt with the learned potential PET-MAD, which also gave the vibrations, and relaxed with its cell in r²SCAN (our DFT code). The gap with vibrations is from one snapshot, so its difference from the gap at rest is noisy. A gap is at Γ. It passes over one filled level for every 20 anions, and up to as many empty ones that are spread over fewer than ten atoms. The optical permittivity is from r²SCAN in VASP.", "check_against_measurements": {"summary": "Barriers for holes were compared with 18 photoemission values from three groups, mostly of simple oxides on GaN. A change of insulator within one group's values was 0.63 eV off, against 1.03 eV for predicting no change, but among the metal oxides alone it was hardly better than predicting no change. Barriers for electrons failed the same check (1.6 eV off, no better than no change), and oxynitrides, the interface's own dipole and the other properties are unchecked.", "properties": {"barrier for holes": {"bar": "missed, with an error in a change of 0.63 eV, where 0.5 was allowed and predicting no change gives 1.03", "least_change_taken_as_resolved": "0.65 eV"}}, "failed": {"barrier for electrons": "an error in a change of 1.63 eV, against a bar of 0.50 and 1.60 for predicting no change"}}, "known_limit": "Against 12 measured cases on GaN and SiC, ten of this method's conduction edges were within about 0.8 eV, as often high as low. MgO's was about 3 eV too low, and that of an oxide of Al and Ti 1.5 eV too high. So a change in the barrier for electrons between insulators was no better than predicting none.", "caveats": ["By our own rule, a cell is partly crystallised if its cations' strongest Bragg peak is over half a perfect crystal's. Glassy ones have 0.15 to 0.4 of it, and some lie between.", "The hybrid's gaps of these glasses can miss those of real films by about 2 eV either way. Silica's is 9.9 eV against a measured 8.9 (Afanas'ev and Stesmans, 2000), and MgO's barriers on GaN are 2.3 eV for holes and 0.1 for electrons, against a measured 1.2 and 2.8 (Supardan and colleagues, 2019)."], "quench_ps": 13.8, "partly_crystallised": false, "density_g_cm3": 4.355, "optical_permittivity_zz": 3.222, "gap_ev": {"r2scan": 4.877, "hse06": 5.92, "dielectric_dependent_pbe0": 7.231, "dielectric_dependent_pbe0_with_vibrations": 7.04}, "cations": {"P": {"anions_around": 4.0, "median_bond_angstrom": 1.541}, "Y": {"anions_around": 7.0, "median_bond_angstrom": 2.342}}, "largest_force_left_ev_angstrom": 0.046, "structure_from_learned_potential": {"lattice_angstrom": [[11.06, 0.0, 0.0], [0.0, 11.06, 0.0], [0.0, 0.0, 11.06]], "sites_fractional": [["O", 0.5957, 0.0986, 0.979], ["O", 0.3559, 0.3629, 0.4988], ["O", 0.6462, 0.3214, 0.0563], ["O", 0.8332, 0.0921, 0.5238], ["Y", 0.9258, 0.5807, 0.0077], ["Y", 0.1753, 0.3613, 0.1465], ["O", 0.2697, 0.1702, 0.2407], ["Y", 0.2623, 0.1955, 0.5038], ["O", 0.8292, 0.7671, 0.9614], ["O", 0.1872, 0.0805, 0.6542], ["P", 0.4627, 0.5241, 0.2088], ["O", 0.6515, 0.9861, 0.3247], ["Y", 0.9786, 0.0122, 0.6214], ["O", 0.5913, 0.4935, 0.2587], ["O", 0.6061, 0.6172, 0.7451], ["P", 0.2263, 0.7282, 0.0212], ["P", 0.9902, 0.3098, 0.6823], ["Y", 0.7511, 0.5836, 0.3859], ["O", 0.9465, 0.9111, 0.0898], ["Y", 0.8836, 0.2483, 0.4034], ["O", 0.2396, 0.7969, 0.9006], ["Y", 0.7042, 0.4543, 0.6439], ["Y", 0.3764, 0.5565, 0.5552], ["P", 0.6577, 0.4134, 0.9549], ["O", 0.9177, 0.427, 0.6872], ["O", 0.3999, 0.9789, 0.2295], ["O", 0.1174, 0.9363, 0.2566], ["O", 0.8442, 0.6477, 0.184], ["O", 0.0292, 0.2782, 0.5531], ["O", 0.1128, 0.8224, 0.6705], ["Y", 0.6898, 0.1271, 0.172], ["O", 0.9748, 0.6188, 0.404], ["O", 0.721, 0.5317, 0.9912], ["P", 0.8303, 0.8979, 0.0156], ["O", 0.433, 0.0637, 0.5999], ["O", 0.1347, 0.472, 0.3131], ["O", 0.0637, 0.4563, 0.0221], ["O", 0.5555, 0.7815, 0.9535], ["O", 0.4294, 0.9533, 0.7919], ["O", 0.2636, 0.3254, 0.9574], ["Y", 0.178, 0.4852, 0.8576], ["Y", 0.4625, 0.6209, 0.8783], ["P", 0.6645, 0.8584, 0.374], ["P", 0.1123, 0.5845, 0.3866], ["O", 0.1601, 0.5764, 0.5174], ["O", 0.4883, 0.6075, 0.1003], ["O", 0.1599, 0.6997, 0.3207], ["Y", 0.4705, 0.9481, 0.0004], ["O", 0.9588, 0.3226, 0.2123], ["Y", 0.5464, 0.3495, 0.4138], ["Y", 0.9886, 0.661, 0.623], ["O", 0.7943, 0.416, 0.4524], ["O", 0.0965, 0.0096, 0.8918], ["O", 0.0877, 0.1107, 0.4103], ["O", 0.2739, 0.6001, 0.0052], ["O", 0.6187, 0.0633, 0.7262], ["O", 0.7949, 0.6394, 0.5816], ["O", 0.3264, 0.5628, 0.7469], ["Y", 0.6631, 0.704, 0.1038], ["P", 0.9437, 0.2051, 0.1395], ["O", 0.7243, 0.36, 0.8442], ["O", 0.49, 0.1762, 0.1797], ["O", 0.3686, 0.7554, 0.5172], ["P", 0.4784, 0.0708, 0.7312], ["O", 0.4348, 0.1446, 0.3914], ["O", 0.7198, 0.9115, 0.0999], ["O", 0.8929, 0.1133, 0.2319], ["O", 0.5249, 0.4337, 0.9146], ["P", 0.117, 0.9782, 0.3884], ["Y", 0.2885, 0.8892, 0.6358], ["O", 0.2455, 0.9536, 0.4383], ["O", 0.2964, 0.8064, 0.1136], ["O", 0.5806, 0.7708, 0.3018], ["O", 0.0713, 0.1788, 0.0894], ["O", 0.0202, 0.6236, 0.8235], ["Y", 0.1646, 0.0004, 0.0762], ["O", 0.3936, 0.4089, 0.1708], ["O", 0.8314, 0.9819, 0.9071], ["Y", 0.6398, 0.0978, 0.5079], ["O", 0.885, 0.8447, 0.6998], ["Y", 0.6993, 0.7743, 0.6823], ["O", 0.1099, 0.3242, 0.7559], ["O", 0.0891, 0.7292, 0.0556], ["O", 0.6205, 0.2806, 0.582], ["O", 0.8499, 0.2048, 0.0373], ["O", 0.6879, 0.2188, 0.3439], ["Y", 0.7508, 0.1574, 0.8608], ["Y", 0.4444, 0.2582, 0.0001], ["Y", 0.9705, 0.7844, 0.2641], ["Y", 0.3517, 0.7912, 0.3263], ["O", 0.9229, 0.199, 0.7397], ["P", 0.3957, 0.1151, 0.261], ["O", 0.39, 0.5912, 0.3066], ["O", 0.6311, 0.8678, 0.51], ["O", 0.4259, 0.1825, 0.7945], ["O", 0.7921, 0.8056, 0.3635], ["O", 0.0191, 0.8988, 0.4474], ["Y", 0.0308, 0.8286, 0.8511], ["O", 0.5726, 0.525, 0.5047], ["Y", 0.2085, 0.159, 0.8376], ["O", 0.3212, 0.081, 0.9947]]}, "structure_after_r2scan": {"lattice_angstrom": [[10.732, -0.226, -0.087], [-0.226, 11.32, -0.291], [-0.087, -0.291, 11.324]], "sites_fractional": [["O", 0.5779, 0.0897, 0.9981], ["O", 0.3615, 0.3731, 0.4927], ["O", 0.6407, 0.3198, 0.0105], ["O", 0.8371, 0.1115, 0.5382], ["Y", 0.9218, 0.5887, 0.0091], ["Y", 0.1579, 0.3642, 0.136], ["O", 0.2687, 0.1657, 0.2013], ["Y", 0.273, 0.2078, 0.53], ["O", 0.8165, 0.7725, 0.9589], ["O", 0.1832, 0.0636, 0.6491], ["P", 0.4596, 0.5175, 0.2029], ["O", 0.6681, 0.9758, 0.3481], ["Y", 0.9753, 0.0137, 0.6227], ["O", 0.5889, 0.4801, 0.2496], ["O", 0.5763, 0.6131, 0.7188], ["P", 0.2191, 0.7315, 0.0489], ["P", 0.0481, 0.3093, 0.6703], ["Y", 0.7584, 0.5746, 0.3844], ["O", 0.9521, 0.9073, 0.0851], ["Y", 0.8846, 0.2502, 0.4115], ["O", 0.2082, 0.8339, 0.9623], ["Y", 0.6975, 0.4531, 0.632], ["Y", 0.3903, 0.5595, 0.5661], ["P", 0.6478, 0.4169, 0.9218], ["O", 0.9984, 0.432, 0.7021], ["O", 0.4317, 0.0045, 0.205], ["O", 0.1275, 0.9367, 0.2518], ["O", 0.8342, 0.6531, 0.1818], ["O", 0.0515, 0.2808, 0.5378], ["O", 0.1115, 0.8019, 0.6745], ["Y", 0.6707, 0.0961, 0.1935], ["O", 0.9765, 0.6189, 0.401], ["O", 0.7084, 0.5363, 0.9697], ["P", 0.8246, 0.8991, 0.0211], ["O", 0.4353, 0.0664, 0.6007], ["O", 0.1334, 0.4857, 0.2943], ["O", 0.0439, 0.4516, 0.0135], ["O", 0.5377, 0.778, 0.9546], ["O", 0.4233, 0.9549, 0.782], ["O", 0.2454, 0.3227, 0.9544], ["Y", 0.1634, 0.4792, 0.8548], ["Y", 0.4537, 0.6144, 0.8726], ["P", 0.6733, 0.8495, 0.3875], ["P", 0.1163, 0.5875, 0.3815], ["O", 0.168, 0.5674, 0.5061], ["O", 0.486, 0.5935, 0.0968], ["O", 0.1673, 0.7063, 0.3354], ["Y", 0.4429, 0.9401, 0.9926], ["O", 0.9554, 0.3177, 0.2285], ["Y", 0.5373, 0.3441, 0.3976], ["Y", 0.0127, 0.6276, 0.6309], ["O", 0.8102, 0.4183, 0.4636], ["O", 0.0755, 0.0146, 0.8841], ["O", 0.1335, 0.1144, 0.4007], ["O", 0.2624, 0.62, 0.9823], ["O", 0.6196, 0.0775, 0.7352], ["O", 0.8109, 0.631, 0.598], ["O", 0.3047, 0.5679, 0.7446], ["Y", 0.6544, 0.7072, 0.1006], ["P", 0.9294, 0.2001, 0.1578], ["O", 0.725, 0.366, 0.8186], ["O", 0.4974, 0.2151, 0.1969], ["O", 0.3762, 0.7477, 0.5234], ["P", 0.4755, 0.073, 0.7327], ["O", 0.4123, 0.151, 0.3828], ["O", 0.7208, 0.905, 0.1144], ["O", 0.8947, 0.1066, 0.2464], ["O", 0.5098, 0.4291, 0.8868], ["P", 0.1393, 0.9817, 0.3823], ["Y", 0.2836, 0.8865, 0.6223], ["O", 0.2647, 0.938, 0.4297], ["O", 0.3162, 0.7834, 0.1392], ["O", 0.5854, 0.7683, 0.3042], ["O", 0.0476, 0.1819, 0.0856], ["O", 0.0134, 0.6329, 0.837], ["Y", 0.146, 0.0145, 0.0725], ["O", 0.3763, 0.4092, 0.1589], ["O", 0.8127, 0.9902, 0.9295], ["Y", 0.6389, 0.1052, 0.5168], ["O", 0.8708, 0.8732, 0.7085], ["Y", 0.7007, 0.7653, 0.6758], ["O", 0.1885, 0.3166, 0.7108], ["O", 0.0878, 0.7065, 0.0992], ["O", 0.6054, 0.2867, 0.5697], ["O", 0.8161, 0.1985, 0.0748], ["O", 0.6861, 0.2082, 0.3548], ["Y", 0.7284, 0.1618, 0.8966], ["Y", 0.4301, 0.2573, 0.0064], ["Y", 0.978, 0.7825, 0.2687], ["Y", 0.3668, 0.7793, 0.3362], ["O", 0.9854, 0.2106, 0.7403], ["P", 0.3955, 0.131, 0.2478], ["O", 0.3945, 0.5859, 0.3023], ["O", 0.6314, 0.8573, 0.5174], ["O", 0.4213, 0.1805, 0.797], ["O", 0.8009, 0.7946, 0.3824], ["O", 0.0298, 0.9179, 0.4433], ["Y", 0.0158, 0.8341, 0.8425], ["O", 0.5859, 0.5237, 0.4879], ["Y", 0.1961, 0.1542, 0.8317], ["O", 0.3094, 0.0834, 0.9819]]}, "run_times": ["r²SCAN and HSE06 on the channel's crystal in our DFT code (4 atoms): 11 s on 16 vCPUs (Intel Xeon).", "melt, quench and vibrations of the glass with PET-MAD, 6 runs (101 atoms): 1,452 to 2,289 s each on 4 vCPUs (AMD EPYC).", "r²SCAN relaxation of the glass in our DFT code, 6 runs (101 atoms): 129 to 437 s each on 16 vCPUs (AMD EPYC).", "levels of the glass in our DFT code, once with HSE06 and twice with dielectric-dependent PBE0, 6 runs (101 atoms): 184 to 382 s each on 16 vCPUs (AMD EPYC).", "melt and quench of the insulator on the channel with PET-MAD, 10 runs (289 atoms): 930 to 1,934 s each on 16 vCPUs (AMD EPYC, Intel Xeon).", "r²SCAN relaxation of the stack in our DFT code, 10 runs (379 atoms): 433 to 1,016 s each on 16 vCPUs (AMD EPYC, Intel Xeon)."]}